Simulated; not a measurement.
{"formula": "FrBa2Cr2F11", "space_group": "I4/mmm", "property": "refractive index and optical absorption", "method": {"name": "r²SCAN+U by independent particles, moved to HSE06's gap, without excitons, local fields, phonons or spin–orbit coupling", "program": "dft", "known_error": "We have no test on magnets, and in our tests on 54 other crystals with direct gaps over 1.2 eV, it missed the refractive index measured below the gap by 3% on average."}, "notes": ["In a magnet one shift for all transitions is crude, and those within an ion's own shell, which colour many such crystals, are missing.", "The onsets share the error of HSE06's gap. In our tests on 44 magnetic insulators of 3d metals, HSE06 missed the measured gap, mostly an edge of absorption, by 0.7 eV on average, and was usually too wide.", "Coordinates of k are in the reciprocal axes of the conventional cell.", "The remaining notes are on the crystal's structure and ground state.", "Nearly all the compounds of Fr from which the hull is built are copies of like elements' compounds, so a missing competing phase is likelier than usual.", "In our tests on five chlorides and bromides, the gap in r²SCAN with a U was up to 1.5 eV too narrow. We have tested no fluoride, whose gap may be several eV too narrow.", "r²SCAN+U can choose the wrong magnetic order, or give one to a crystal that really has none."], "caution": "Some of these results are doubtful; see the notes after them.", "structure": {"cell": {"a": 6.064, "c": 15.19}, "sites": [["Fr", "2a", 0, 0, 0], ["Ba", "4d", 0, 0.5, 0.25], ["Cr", "4e", 0, 0, 0.3728], ["F", "2b", 0, 0, 0.5], ["F", "4e", 0, 0, 0.2478], ["F", "16m", 0.2221, 0.2221, 0.3643]], "relaxed_in": "r²SCAN+U (U = 1 eV on Cr)", "starting_structure": "a guess, made by putting other elements into another crystal's structure, with its cell estimated from like compounds, by learned potentials and a fit to DFT's volumes"}, "values": {"refractive_index_at_long_wavelengths": 1.51, "electronic_permittivity": 2.29, "refractive_index_at_589_nm": 1.52, "refractive_index_at_589_nm_by_polarisation": {"across c": 1.53, "along c": 1.52}, "birefringence_at_long_wavelengths": 0.006, "birefringence_at_589_nm": 0.006, "abbe_number": 79, "onset_of_direct_absorption_at_1_per_μm_eV": 6.88, "onset_above_band_gap_eV": 0.99, "onset_of_direct_absorption_at_10_per_μm_eV": 6.91, "direct_absorption_at_589_nm_per_μm": 0, "efficiency_of_an_ideal_solar_cell_0.5_μm_thick_by_direct_absorption_percent": 0.0}, "ground_state": {"method": "r²SCAN+U", "program": "dft", "energy_above_hull_meV_per_atom": 0, "magnetic_order": "antiferromagnetic"}, "notes_on_the_results": {"notes": ["Every transition is moved up by 1.77 eV, which makes the least direct gap 5.91 eV, as in HSE06. The band gap in HSE06 is 5.88 eV, and without phonons nothing is absorbed between the two.", "The transition across r²SCAN+U's least direct gap, at the zone-boundary point k = (0, 0, 1), is forbidden or nearly so: its Kane energy 2|p|²/m is under 0.01 eV. The first transition at that point whose mean Kane energy is 1 eV or more lies 2.78 eV higher.", "Direct absorption that is under 1 per μm, but can still matter in a thick piece, begins at the least direct gap of 5.91 eV.", "Some polarisation reaches 1 per μm at 6.26 eV, but from 6.29 to 6.86 eV none does, and only at 6.91 eV do they all. By axis, it is first reached at 6.26 eV across c and 6.87 eV along c. In between, the strongest absorption falls back to 0.00 per μm, at 6.49 eV.", "Up to 13 eV, the mean ε₂, smoothed by 0.1 eV, has peaks of 0.25 at 6.9 eV, 1.3 at 8.6 eV, 2.6 at 9.8 eV and 1.8 at 11.5 eV.", "A weaker band lies below the main absorption, and the onset at 1 per μm may be either's."]}, "run_times": {"this_property": ["HSE06 single point with band energies (16 atoms, 3×3×3 k-mesh, bands at 5 k-points, spin-polarised): 96 s on 32 vCPUs (Intel Xeon).", "r²SCAN+U single point with independent-particle optics, 2 runs (16 atoms, 147 k-points, spin-polarised): 3.2 min (1 k-point for the optics, 51 empty bands) and 30 min (76 empty bands, k·p interpolation between the k-points) on 4 vCPUs (Intel Xeon).", "Together these used 3.1 vCPU-hours."]}}